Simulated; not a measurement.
{"formula": "NiPdGa2", "space_group": "P2_1", "property": "relaxed structure and formation energy", "method": {"name": "r²SCAN", "program": "dft", "known_error": "On alloys and other crystals with few anions or none in our tests, it missed measured formation enthalpies by 0.05 eV per atom and volumes by 1.5% on average. Its competing phases and elements may have used any of our builds. Put on one zero, their energies agreed within 0.13 meV per atom in nine of ten, but about one magnetic run in fifty ended in another state."}, "notes": ["A learned potential took the relaxation's first steps, and DFT finished it. No distortion of lower symmetry was looked for, except any that an order of spins or orbitals brings, so the crystal may be unstable against one.", "The hull is built from a list of measured and predicted phases of these elements, in the same method. Most of those were relaxed by a learned potential and then loosely by DFT, which in a few left the potential's cell as it was.", "In our tests the cohesive energies of 22 transition metals missed by 0.4 eV per atom on average, and a compound carries its elements' errors in proportion.", "The states at the Fermi level are averaged over about 0.1 eV.", "A label such as Ga1 counts that element's sites, in the structure's order.", "Our list of phases has no other structure of this formula, so none was compared."], "values": {"formation_energy_eV_per_atom": -0.492, "energy_above_hull_meV_per_atom": 37, "cohesive_energy_eV_per_atom": 4.1, "band_gap_eV": 0.0, "states_at_fermi_level_per_eV_per_atom": 0.3, "unenhanced_sommerfeld_coefficient_mJ_per_K2_per_mol_of_atoms": 0.7, "density_g_per_cm3": 9.32, "volume_Å3_per_atom": 13.56, "magnetic_order": "none", "dimensions_of_bonding": 3, "is_polar": true, "nearest_neighbours_Å": {"Ni–Ga": 2.42, "Pd–Ga": 2.49}, "neighbours": {"Ni": "7 Ga at 2.42 to 2.68 Å, 4 Pd at 2.90 to 2.95 Å and 2 Ni at 2.94 Å", "Pd": "7 Ga at 2.49 to 2.69 Å, 4 Ni at 2.90 to 2.95 Å and 2 Pd at 2.93 Å", "Ga1": "4 Ni at 2.44 to 2.68 Å, 3 Pd (1 at 2.49, 1 at 2.51 and 1 at 2.69 Å) and 6 Ga at 2.83 to 3.08 Å", "Ga2": "3 Ni (1 at 2.42, 1 at 2.54 and 1 at 2.59 Å), 4 Pd at 2.51 to 2.67 Å and 6 Ga at 2.83 to 3.08 Å"}, "lowest_mixture_of_other_formulas": [{"formula": "NiGa", "space_group": "P6/mmm", "share_of_atoms": 0.5, "formation_energy_eV_per_atom": -0.402, "structure_is_by_analogy": true}, {"formula": "PdGa", "space_group": "P2_13", "share_of_atoms": 0.5, "formation_energy_eV_per_atom": -0.656, "structure_is_from": "the Materials Project"}], "energy_above_that_mixture_meV_per_atom": 37}, "structure": {"cell": {"a": 4.764, "b": 4.771, "c": 4.773, "beta": 90.96}, "sites": [["Ni", "2a", 0.1068, 0, 0.3569], ["Pd", "2a", 0.3897, 0.2173, 0.8582], ["Ga", "2a", 0.0888, 0.5074, 0.1732], ["Ga", "2a", 0.3988, 0.6987, 0.6456]], "relaxed_in": "r²SCAN", "before_relaxation": {"source": "a calculated one from the Open Quantum Materials Database", "space_group": "P2_1", "cell": {"a": 4.823, "b": 4.825, "c": 4.827, "beta": 90.84}, "sites": [["Ni", "2a", 0.1067, 0, 0.3589], ["Pd", "2a", 0.39, 0.2176, 0.8584], ["Ga", "2a", 0.0897, 0.5098, 0.1702], ["Ga", "2a", 0.3995, 0.6985, 0.6471]]}}, "notes_on_the_results": {"notes": ["The formation energy is relative to ferromagnetic fcc Ni, fcc Pd (ferromagnetic in r²SCAN, unlike the real metal; the moments lower that metal by about 10 meV per Pd atom) and α-Ga.", "The NiGa in the mixture lies 41 meV per atom below a measured form, which is in space group Pm-3m (COD 1523760).", "The relaxed crystal is itself among the listed phases, one from OQMD.", "No lower state came from starting with parallel spins.", "Its electrons could fill whole bands, but these overlap the next by at least 1.13 eV."]}, "run_times": {"relaxation_and_ground_state": ["The learned potential PET-OMat, first guess at the structure, which DFT may not use (8 atoms): 9 s on 4 vCPUs (AMD EPYC).", "r²SCAN single point, 4 runs (8 atoms): from 17 s (90 k-points, spin-polarised) to 30 s (288 k-points, spin-polarised, light settings) on 4 vCPUs (AMD EPYC), summing to 93 s.", "r²SCAN single point (8 atoms, 880 k-points): 14 s on 16 vCPUs (AMD EPYC).", "r²SCAN relaxation, 2 runs (8 atoms): 17 s (320 k-points, 6 steps) and 26 s (880 k-points, 4 steps) on 16 vCPUs (AMD EPYC).", "r²SCAN single point with band energies (8 atoms, 392 k-points, bands at 534 k-points): 24 s on 16 vCPUs (AMD EPYC).", "Together these used 28 vCPU-minutes."]}}